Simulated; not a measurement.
{"material": "amorphous SiO₂/largely crystalline HfO₂ with an oxide layer of 50% Ca and 50% La, at 3.6×10¹⁴ cations/cm²", "family": "thinner and thicker dipole layers between amorphous silica and largely crystalline hafnia", "design": {"dopant": "Ca", "codopant": "La", "share": 50, "cations": 4}, "added_cations_1e14_per_cm2": {"Ca": 1.81, "La": 1.81}, "method": "Learned potentials made this structure. NEP89 quenched the two films, and PET-MAD relaxed them, and then, with every mass set to 25 u, melted the middle of the stack at 5000 K, held it at 3200 K for 4.5 ps, cooled it to 1400 K in 9 ps and then to 100 K, and relaxed it. r²SCAN at 500 eV (PAW, Γ point, dipole correction) then relaxed it for up to 12 steps, towards 0.12 eV/Å. Atoms tagged 0 stayed where the potentials put them, and those tagged 2 moved as one body. The undoped stacks' and crystalline oxides' values were calculated beforehand in the DFT code, with the same PAW files. A threshold shift is the vacuum step of a blank, which is the same stack with a layer of HfO₂, less this stack's. The blank's layer has as many cations as this one. What HSE06 adds to the blank is taken from a blank with eight. No cell was tested for whether bonds still join the silica to the hafnia.", "check_against_measurements": "At this dose the method failed its check. With La, Al and Y, mean shifts from the blank were 0.165 V off, where predicting no shift gives 0.166, though the three came out in the measured order. From the stack with no layer, which wasn't the check's zero, they were 0.05 V off. The measured values were interpolated or scaled from other doses, and the other elements and quantities are unchecked at this one. No measured shift was compared for Ca. Measured with La alone, in other stacks: −55 mV for each 10¹⁴/cm² (Suarez-Segovia et al., IEEE Electron Device Letters), and −0.35 V from a cap of unknown dose (Sato et al., VLSI Symposium 2008).", "limits": "There is no silicon channel, gate metal or fixed charge, and the layer was put at the interface by hand. The potentials have no explicit long-range electrostatics. PET-MAD's energies favour large dipoles more than r²SCAN's do, so it probably exaggerates differences between layers. The slab's free faces can set its gap. The melt's height is fixed by an assumed volume for each oxide, which the added thickness mostly repeats.", "note": "This is one small glass. Its step scatters from glass to glass by 0.6 to 1.2 V, depending on the layer, so only the mean of many is a prediction. A state's shares are as the DFT code divides it among the atoms, and another division would give other shares.", "zero_of_the_shifts": "The blank only adds HfO₂ to HfO₂, which should shift nothing, yet its vacuum step lies 0.21 ± 0.05 V from that of the stack with no layer, for an unknown cause. So the zero of these shifts is unsure by about that much, and those from the blank were mostly more negative than the measured ones.", "threshold_shift_of_all_cells_V": {"mean": -0.35, "standard_error": 0.078, "cells": 127, "mean_from_the_stack_with_no_layer": -0.136}, "r2SCAN": {"vacuum_step_hafnia_less_silica_eV": -2.648, "slab_gap_eV": 3.217, "highest_filled_state_shares": {"O": 0.93, "Si": 0.03, "Hf": 0.0, "Ca": 0.03, "La": 0.0}, "lowest_empty_state_shares": {"O": 0.39, "Si": 0.0, "Hf": 0.61, "Ca": 0.0, "La": 0.0}, "threshold_shift_V": 1.731, "largest_force_left_eV_per_angstrom": 0.254, "dopants": {"Ca": {"effective_coordination_number": 4.13, "oxygen_bond_angstrom": 2.284, "share_of_its_oxygens_on_Si": 0.75, "share_of_its_oxygens_on_Hf": 0.5}, "La": {"effective_coordination_number": 5.28, "oxygen_bond_angstrom": 2.416, "share_of_its_oxygens_on_Si": 0.23, "share_of_its_oxygens_on_Hf": 0.85}}, "Si_O_Si_bridges": 44, "oxygens_on_one_Si": 8, "O_O_bonds": 0}, "structure_from_the_learned_potentials": {"cell_angstrom": [10.5, 10.5, 28.0], "elements": "O Si O O O O O O Si Si O O O Si O O O Si O O Si O O O Si Si O Si Si Si Si O O O O O O Si Si O Si O Si O O O O O Si Si O O O Si O O O Si O O Si O Si O O Si Si O O O O O Hf O O O Hf O O O O O O O O O Hf O Hf O O O O O O O Hf O O O O O Hf O Hf O O O Hf O Hf Hf Hf O O O Hf O Hf Hf O O O Hf Hf O Hf O Hf O O Hf O O O Hf O Hf Hf Hf O Hf O O O Ca O La Ca O O O La", "tags": "110000110001111101010001101100011000100010010101110001001001010101101000212111222211222212122122111221111212222212121111211221222122111112122111111111111", "positions_angstrom": [[9.945, 4.026, 12.22], [0.819, 1.125, 9.468], [7.84, 9.416, 5.815], [8.157, 5.403, 7.604], [1.144, 0.239, 6.062], [3.814, 4.537, 5.802], [6.546, 9.113, 10.792], [6.531, 0.939, 9.92], [5.002, 1.686, 6.337], [2.759, 5.348, 6.765], [5.724, 2.92, 5.591], [3.664, 1.114, 11.761], [4.249, 9.917, 9.797], [3.169, 10.361, 10.947], [7.328, 4.598, 11.662], [6.473, 7.162, 12.521], [7.448, 3.324, 9.113], [8.908, 5.05, 11.504], [1.737, 1.59, 8.184], [2.719, 7.579, 14.181], [8.158, 5.497, 5.977], [0.932, 2.723, 5.864], [3.029, 6.828, 6.183], [9.267, 5.034, 9.926], [9.697, 8.09, 11.885], [9.995, 9.21, 8.867], [9.858, 8.539, 10.334], [0.638, 2.916, 12.088], [6.322, 9.556, 6.381], [4.019, 7.942, 6.799], [8.679, 4.283, 8.655], [5.461, 5.788, 10.082], [9.298, 6.525, 12.015], [1.177, 5.092, 6.664], [6.14, 9.698, 7.999], [0.122, 8.522, 5.819], [0.269, 1.782, 13.185], [4.744, 5.787, 8.661], [5.435, 4.437, 6.046], [9.903, 0.354, 8.917], [5.785, 4.571, 11.11], [5.652, 0.36, 5.721], [0.051, 3.935, 6.442], [4.661, 4.7, 12.269], [9.838, 3.474, 7.836], [5.319, 3.224, 10.318], [8.956, 8.503, 7.855], [1.688, 0.021, 10.287], [2.018, 8.734, 13.316], [6.167, 2.348, 9.251], [4.578, 7.365, 8.236], [5.369, 8.294, 5.967], [9.338, 4.465, 5.488], [6.862, 8.678, 12.354], [8.583, 6.984, 5.577], [2.973, 9.179, 6.708], [0.578, 2.339, 10.546], [1.333, 9.26, 6.665], [5.412, 1.902, 7.882], [2.104, 3.603, 12.508], [9.041, 8.372, 6.233], [6.191, 9.509, 13.646], [1.845, 1.586, 6.564], [8.5, 8.939, 12.604], [5.596, 4.886, 7.608], [3.562, 3.874, 13.177], [5.866, 9.983, 9.604], [3.397, 1.702, 6.154], [0.554, 8.353, 12.731], [3.217, 5.222, 8.348], [0.969, 8.95, 8.222], [6.674, 5.241, 5.347], [6.418, 7.716, 22.226], [1.209, 0.314, 16.874], [10.374, 5.977, 22.6], [1.547, 4.487, 17.513], [2.486, 9.371, 17.528], [1.171, 2.295, 18.677], [2.316, 9.474, 22.647], [5.121, 9.465, 22.596], [2.635, 4.218, 20.823], [10.416, 4.229, 20.637], [6.686, 2.021, 15.533], [9.101, 9.561, 18.88], [2.317, 5.968, 22.641], [7.891, 0.719, 20.836], [6.417, 0.717, 22.223], [7.563, 9.47, 22.653], [5.172, 4.377, 18.58], [10.422, 0.72, 20.64], [3.638, 4.906, 14.458], [10.367, 2.481, 22.591], [2.641, 0.718, 20.832], [8.838, 7.549, 16.826], [5.172, 7.71, 20.638], [7.894, 7.723, 20.842], [7.564, 5.908, 16.701], [9.194, 2.406, 18.892], [3.731, 0.722, 17.106], [5.164, 4.215, 20.63], [2.311, 2.473, 22.642], [6.246, 9.558, 17.836], [5.173, 0.651, 18.544], [3.784, 7.894, 16.909], [2.597, 2.525, 17.315], [10.424, 7.734, 20.647], [1.144, 9.484, 18.988], [7.888, 4.224, 20.83], [3.755, 5.968, 21.113], [7.558, 2.47, 22.642], [9.006, 5.973, 21.126], [1.167, 4.222, 22.22], [5.506, 3.638, 15.326], [5.17, 0.712, 20.635], [4.017, 5.971, 18.905], [5.12, 5.961, 22.592], [10.162, 7.873, 18.432], [6.54, 6.127, 18.461], [5.263, 7.746, 18.249], [10.4, 4.122, 18.498], [5.116, 2.468, 22.589], [1.882, 10.094, 14.279], [3.043, 9.137, 12.095], [1.173, 7.723, 22.23], [1.168, 0.722, 22.225], [1.799, 2.493, 15.485], [3.757, 9.469, 21.119], [7.563, 5.966, 22.651], [9.001, 2.474, 21.117], [9.596, 5.975, 18.982], [10.373, 9.481, 22.611], [3.751, 2.469, 21.112], [4.06, 2.554, 18.992], [4.404, 2.647, 13.877], [6.637, 5.206, 14.964], [0.652, 1.05, 14.98], [9.362, 1.04, 16.384], [6.413, 4.218, 22.218], [10.441, 0.634, 18.482], [9.01, 9.474, 21.131], [2.642, 7.721, 20.835], [7.973, 2.471, 17.05], [3.954, 9.386, 19.024], [1.146, 7.795, 17.101], [6.253, 7.462, 16.249], [4.338, 0.418, 13.65], [4.103, 3.929, 16.831], [7.459, 9.344, 15.876], [5.064, 6.81, 14.019], [6.69, 1.83, 18.39], [6.592, 4.056, 17.174], [9.094, 4.244, 16.908], [2.455, 6.096, 16.104]]}, "structure_after_r2SCAN": {"cell_angstrom": [10.5, 10.5, 28.0], "elements": "O Si O O O O O O Si Si O O O Si O O O Si O O Si O O O Si Si O Si Si Si Si O O O O O O Si Si O Si O Si O O O O O Si Si O O O Si O O O Si O O Si O Si O O Si Si O O O O O Hf O O O Hf O O O O O O O O O Hf O Hf O O O O O O O Hf O O O O O Hf O Hf O O O Hf O Hf Hf Hf O O O Hf O Hf Hf O O O Hf Hf O Hf O Hf O O Hf O O O Hf O Hf Hf Hf O Hf O O O Ca O La Ca O O O La", "tags": "110000110001111101010001101100011000100010010101110001001001010101101000212111222211222212122122111221111212222212121111211221222122111112122111111111111", "positions_angstrom": [[9.781, 3.994, 12.243], [0.766, 1.166, 9.42], [7.84, 9.416, 5.815], [8.157, 5.403, 7.604], [1.144, 0.239, 6.062], [3.814, 4.537, 5.802], [6.326, 9.069, 10.797], [6.509, 0.905, 9.917], [5.002, 1.686, 6.337], [2.759, 5.348, 6.765], [5.724, 2.92, 5.591], [3.717, 1.108, 11.702], [4.143, 9.945, 9.712], [3.114, 10.403, 10.901], [7.241, 4.568, 11.656], [6.262, 7.083, 12.493], [7.448, 3.324, 9.113], [8.797, 5.05, 11.499], [1.737, 1.59, 8.184], [2.403, 7.406, 13.898], [8.158, 5.497, 5.977], [0.932, 2.723, 5.864], [3.029, 6.828, 6.183], [9.225, 5.048, 9.942], [9.497, 8.105, 11.841], [9.995, 9.21, 8.867], [9.759, 8.518, 10.305], [0.445, 2.902, 11.922], [6.322, 9.556, 6.381], [4.019, 7.942, 6.799], [8.679, 4.283, 8.655], [5.412, 5.772, 10.098], [9.184, 6.524, 12.036], [1.177, 5.092, 6.664], [6.14, 9.698, 7.999], [0.122, 8.522, 5.819], [0.136, 1.627, 12.873], [4.744, 5.787, 8.661], [5.435, 4.437, 6.046], [9.903, 0.354, 8.917], [5.719, 4.522, 11.077], [5.652, 0.36, 5.721], [0.051, 3.935, 6.442], [4.568, 4.539, 12.208], [9.838, 3.474, 7.836], [5.286, 3.192, 10.257], [8.956, 8.503, 7.855], [1.615, 0.128, 10.326], [1.817, 8.706, 13.212], [6.181, 2.322, 9.237], [4.578, 7.365, 8.236], [5.369, 8.294, 5.967], [9.338, 4.465, 5.488], [6.648, 8.601, 12.339], [8.583, 6.984, 5.577], [2.973, 9.179, 6.708], [0.401, 2.443, 10.368], [1.333, 9.26, 6.665], [5.412, 1.902, 7.882], [1.886, 3.632, 12.279], [9.041, 8.372, 6.233], [5.968, 9.382, 13.661], [1.845, 1.586, 6.564], [8.273, 8.911, 12.53], [5.596, 4.886, 7.608], [3.313, 3.835, 12.989], [5.775, 9.981, 9.578], [3.397, 1.702, 6.154], [0.308, 8.513, 12.69], [3.217, 5.222, 8.348], [0.969, 8.95, 8.222], [6.674, 5.241, 5.347], [5.825, 7.522, 21.835], [0.962, 0.467, 16.673], [9.782, 5.783, 22.208], [1.068, 4.315, 17.244], [2.021, 9.208, 16.974], [0.647, 2.187, 18.438], [1.724, 9.279, 22.256], [4.528, 9.271, 22.205], [2.042, 4.024, 20.432], [9.823, 4.035, 20.245], [6.467, 2.146, 14.841], [8.605, 9.379, 18.449], [1.724, 5.774, 22.25], [7.298, 0.525, 20.444], [5.824, 0.522, 21.832], [6.97, 9.276, 22.262], [4.609, 4.218, 18.223], [9.829, 0.526, 20.248], [3.389, 4.923, 14.227], [9.774, 2.286, 22.199], [2.048, 0.524, 20.44], [8.421, 7.374, 16.513], [4.579, 7.516, 20.247], [7.301, 7.529, 20.451], [7.178, 5.739, 16.588], [8.61, 2.225, 18.479], [3.463, 0.519, 16.578], [4.571, 4.021, 20.239], [1.718, 2.278, 22.25], [5.767, 9.146, 17.979], [4.702, 0.374, 18.137], [3.283, 7.667, 16.504], [2.089, 2.339, 17.006], [9.831, 7.54, 20.256], [0.625, 9.309, 18.478], [7.295, 4.03, 20.439], [3.162, 5.773, 20.722], [6.965, 2.276, 22.25], [8.413, 5.779, 20.735], [0.574, 4.028, 21.828], [5.132, 3.607, 15.081], [4.577, 0.518, 20.244], [3.402, 5.779, 18.572], [4.527, 5.767, 22.2], [9.723, 7.716, 18.058], [5.968, 5.847, 18.24], [4.678, 7.477, 17.957], [9.88, 3.935, 18.133], [4.523, 2.274, 22.198], [1.69, 9.909, 14.386], [2.884, 9.211, 12.08], [0.58, 7.529, 21.838], [0.575, 0.528, 21.833], [1.293, 2.504, 15.183], [3.164, 9.275, 20.727], [6.97, 5.772, 22.26], [8.408, 2.279, 20.725], [8.978, 5.79, 18.57], [9.78, 9.287, 22.219], [3.158, 2.275, 20.721], [3.618, 2.293, 18.607], [3.904, 2.574, 13.823], [6.282, 5.174, 14.871], [0.324, 0.931, 14.687], [9.059, 0.814, 15.988], [5.82, 4.023, 21.827], [9.981, 0.503, 18.127], [8.417, 9.279, 20.739], [2.049, 7.527, 20.444], [7.61, 2.277, 16.446], [3.311, 9.243, 18.593], [0.638, 7.67, 16.624], [5.825, 7.314, 16.17], [4.266, 0.416, 13.64], [3.609, 3.766, 16.513], [7.064, 9.254, 15.998], [4.776, 6.865, 13.977], [6.387, 0.976, 17.309], [6.154, 3.698, 17.004], [8.676, 4.089, 16.485], [1.87, 5.872, 15.688]]}, "run_times": ["melt and quench of 2 cells with the learned potential PET-MAD, 64 runs (153 atoms): 2,078 to 5,791 s each on 4 vCPUs (AMD EPYC, Intel Xeon).", "r²SCAN relaxation, 127 runs (153 atoms): 92 to 796 s each on 16 vCPUs (AMD EPYC, Intel Xeon).", "HSE06 single point, 4 runs (153 atoms): 467 to 1,190 s each on 16 vCPUs (AMD EPYC, Intel Xeon)."]}